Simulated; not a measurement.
{"title": "Bi in place of Si, by its depth in Si(001)-2×1", "sort": "surface segregation", "process": "epitaxy on Si from the vapour, or its doping, pretreatment or contamination", "equation": "Bi (deep) + Si (shallow) → Bi (shallow) + Si (deep)", "surface": "Si(001)-2×1: rows of dimers, eight to a cell. It is clean.", "series": [{"series": "surface segregation, as the dopant changes (crystal: Si; face: (001)-2×1; cover: none)", "what_changes": "the dopant", "here": "Bi"}, {"series": "surface segregation, as the crystal changes (dopant: Bi; face: (001)-2×1; cover: none)", "what_changes": "the crystal", "here": "Si"}, {"series": "surface segregation, as the face changes (dopant: Bi; crystal: Si; cover: none)", "what_changes": "the face", "here": "(001)-2×1"}, {"series": "surface segregation, as the cover changes (dopant: Bi; crystal: Si; face: (001)-2×1)", "what_changes": "the cover", "here": "none"}, {"series": "surface segregation, as the strain changes (dopant: Bi; crystal: Si; face: (001)-2×1; cover: none)", "what_changes": "the strain", "here": "none"}, {"series": "surface segregation, as the top layers change (dopant: Bi; crystal: Si; face: (001)-2×1; cover: none)", "what_changes": "the top layers", "here": "the crystal's own"}], "method": {"slab": "The slab has 14 atomic layers, and was built at the bulk's r²SCAN+rVV10 lattice constants. Its lowest two layers are held, as is the underside's ending of H. The top's reconstruction and cover were chosen, and weren't tested against others. The dopant was relaxed from the lattice's sites. No other form, such as an interstitial, was searched for. For this record DFT relaxed all but the 64 held atoms of the slab's 256 (BiSi₂₂₃H₃₂), in a periodic cell of 15.37 by 15.37 Å at 90° (2.36 nm²) that is 32.5 Å high.", "dft": "Plane-wave PAW DFT in our DFT code, with a cutoff of 510 eV (around which the plane waves fade out), the single k-point (0.25, 0.25), Gaussian smearing of 0.02 eV and a dipole correction. Structures were converged on r²SCAN+rVV10's own forces, to 0.03 eV/Å unless a doubt says otherwise, by our optimiser, in which a learned potential only chooses the next point. Each energy is then a single point with a search for lower electronic states, magnetic ones included. The values in HSE06-D3(BJ), rev-vdW-DF2 and RPBE are such single points on r²SCAN+rVV10's structures, and not those methods' own minima or saddles. RPBE has no dispersion term, so can put a state that dispersion binds, as it does a large adsorbed molecule, far too high.", "search": "Each slab was relaxed by DFT from the built lattice, with no search for rebuilt forms, so a lower form may exist.", "warnings": "The optimiser's points go through the program's interface for dynamics, which can warn of a trajectory's energy whenever the search jumps to an unrelated structure. A real change of electronic state at a given structure shows against its single point, and is then listed as a doubt."}, "known_errors": ["This sort of step missed our check against measurements. Against 6 measured segregation enthalpies on Si(001) and Ge(001), r²SCAN+rVV10 was off by 0.29 eV on average (53% of their mean size), and too low in 4. On the same structures the error was 0.30 eV (53%) in HSE06-D3(BJ), 0.26 eV (47%) in rev-vdW-DF2, 0.28 eV (51%) in RPBE. Of 9 differences over 0.3 eV between those cases, r²SCAN+rVV10 had the right sign in 8, and was off by 0.39 eV (72%) on average. The references are all one laboratory's, from growth that may not have reached equilibrium, and no compound was checked.", "On our structures, mostly of non-metals, VASP's single points repeated 133 of r²SCAN+rVV10's barriers to 0.008 eV on average (1% of their mean size), and 159 reaction energies to 0.012 eV (1%). A finer k-mesh moved such values by under 0.01 eV on average (under 1%), and by 0.17 eV at most.", "Segregation energies can depend more on the k-mesh than that average, where the dopant gives a carrier. A dopant can also give its carrier to the surface's own states, and its energy then needn't have levelled off by the deep reference's layer.", "Energies are electronic ones, extrapolated to no smearing, with no zero-point, thermal or entropy terms and no spin–orbit coupling. They hold for this slab and coverage, and the slab's size wasn't varied for this case."], "doubts": ["Some of these results are doubtful; see the notes after them."], "values": [{"quantity": "segregation energy to the top atomic layer", "definition": "The neutral slab's energy with the Bi atom there, less that with it in the ninth atomic layer, so it's negative where the shallower site is favoured. There is one Bi atom to 236 Å² of the face, so neither state is the dilute bulk's. A state whose carrier was spread out was also relaxed from the structure and moments of one in which it's trapped.", "eV": {"r²SCAN+rVV10": -2.27, "HSE06-D3(BJ)": -2.14, "rev-vdW-DF2": -2.12, "RPBE": -2.2}, "agreement": "The slab's 3 methods with dispersion agree on the sign, and span 0.15 eV, or 7% of r²SCAN+rVV10's value. RPBE, without dispersion, has the same sign as r²SCAN+rVV10."}, {"quantity": "segregation energy to the second atomic layer", "definition": "As for the value before, at this site.", "eV": {"r²SCAN+rVV10": -0.63, "HSE06-D3(BJ)": -0.59, "rev-vdW-DF2": -0.61, "RPBE": -0.65}, "agreement": "The slab's 3 methods with dispersion agree on the sign, and span 0.04 eV, or 6% of r²SCAN+rVV10's value. RPBE, without dispersion, has the same sign as r²SCAN+rVV10."}, {"quantity": "segregation energy to the third atomic layer (between the dimer rows)", "definition": "As for the value before, at this site.", "eV": {"r²SCAN+rVV10": -0.48, "HSE06-D3(BJ)": -0.43, "rev-vdW-DF2": -0.47, "RPBE": -0.49}, "agreement": "The slab's 3 methods with dispersion agree on the sign, and span 0.05 eV, or 10% of r²SCAN+rVV10's value. RPBE, without dispersion, has the same sign as r²SCAN+rVV10."}, {"quantity": "segregation energy to the third atomic layer (under a dimer row)", "definition": "As for the value before, at this site.", "eV": {"r²SCAN+rVV10": -0.21, "HSE06-D3(BJ)": -0.07, "rev-vdW-DF2": -0.22, "RPBE": -0.2}, "agreement": "The slab's 3 methods with dispersion agree on the sign, and span 0.15 eV, or 71% of r²SCAN+rVV10's value. RPBE, without dispersion, has the same sign as r²SCAN+rVV10."}, {"quantity": "segregation energy to the fourth atomic layer (between the dimer rows)", "definition": "As for the value before, at this site.", "eV": {"r²SCAN+rVV10": -0.43, "HSE06-D3(BJ)": -0.4, "rev-vdW-DF2": -0.41, "RPBE": -0.42}, "agreement": "The slab's 3 methods with dispersion agree on the sign, and span 0.03 eV, or 7% of r²SCAN+rVV10's value. RPBE, without dispersion, has the same sign as r²SCAN+rVV10."}, {"quantity": "segregation energy to the fourth atomic layer (under a dimer row)", "definition": "As for the value before, at this site.", "eV": {"r²SCAN+rVV10": -0.3, "HSE06-D3(BJ)": -0.21, "rev-vdW-DF2": -0.23, "RPBE": -0.24}, "agreement": "The slab's 3 methods with dispersion agree on the sign, and span 0.09 eV, or 30% of r²SCAN+rVV10's value. RPBE, without dispersion, has the same sign as r²SCAN+rVV10."}, {"quantity": "segregation energy to the sixth atomic layer", "definition": "As for the value before, at this site.", "eV": {"r²SCAN+rVV10": -0.14, "HSE06-D3(BJ)": -0.15, "rev-vdW-DF2": -0.13, "RPBE": -0.13}, "agreement": "The slab's 3 methods with dispersion agree on the sign, and span 0.02 eV, or 14% of r²SCAN+rVV10's value. RPBE, without dispersion, has the same sign as r²SCAN+rVV10."}], "notes": ["HSE06-D3(BJ)'s values are less sure, since the program warned of the state “Bi in the top atomic layer”, the state “Bi in the second atomic layer”, the state “Bi in the third atomic layer (between the dimer rows)”, the state “Bi in the third atomic layer (under a dimer row)”, the state “Bi in the fourth atomic layer (between the dimer rows)”, the state “Bi in the fourth atomic layer (under a dimer row)”, the state “Bi in the sixth atomic layer” and the state “Bi in the ninth atomic layer” (dispersion reference change, gap may close)."], "states": {"about": "All of these are r²SCAN+rVV10's, unless a key names another method. An atom's number is its place in the cell, and a bonded neighbour is any atom within about 1.3 times the sum of the covalent radii, which at a saddle can be a mere contact. Bader's charges are left out where their basins were doubtful, and on a slab with covalent bonds between like atoms, where their signs can mislead. Löwdin's are on another scale, and are too positive by the electrons that their orbitals miss, as their mean shows. Atoms' moments are Hirshfeld's. A slab's gap and edges are those of the whole thin slab at its k-points, surface states and underside included, so they aren't the material's own. Those points omit Γ, so they can overstate even the slab's gap, and serve only to compare states. The dipole is the whole cell's, and is positive where its positive end is on top.", "each": [{"state": "Bi in the top atomic layer", "formula": "BiSi₂₂₃H₃₂", "forms_relaxed_by_dft": 2, "bonded_neighbours_Å": {"Bi11": "Si27 2.71, Si23 2.71, Si12 2.73"}, "loewdin_charges_e": {"Bi11": 0.2, "mean of all atoms": 0.04}, "moments_muB": {"cell": 1.0, "Si12": 0.58}, "gap_eV": {"r²SCAN+rVV10": 0.48, "HSE06-D3(BJ)": 0.82}, "band_edges_from_the_vacuum_eV": {"r²SCAN+rVV10": {"highest_filled": -5.1, "lowest_empty": -4.63}, "HSE06-D3(BJ)": {"highest_filled": -5.23, "lowest_empty": -4.42}}, "dipole_e_Å": -0.18, "positions_Å": "Bi11 8.31 7.69 25.08; Si12 10.97 7.69 24.44; Si23 7.79 5.76 23.25; Si27 7.79 9.61 23.25"}, {"state": "Bi in the second atomic layer", "formula": "BiSi₂₂₃H₃₂", "forms_relaxed_by_dft": 5, "bonded_neighbours_Å": {"Bi23": "Si39 2.66, Si38 2.67, Si11 2.71, Si7 2.72"}, "loewdin_charges_e": {"Bi23": 0.34, "mean of all atoms": 0.04}, "moments_muB": {"cell": 1.0, "Si12": 0.52}, "gap_eV": {"r²SCAN+rVV10": 0.39, "HSE06-D3(BJ)": 0.69}, "band_edges_from_the_vacuum_eV": {"r²SCAN+rVV10": {"highest_filled": -5.17, "lowest_empty": -4.78}, "HSE06-D3(BJ)": {"highest_filled": -5.25, "lowest_empty": -4.57}}, "dipole_e_Å": -0.39, "positions_Å": "Si7 8.39 3.61 24.99; Si11 8.34 7.98 25.09; Bi23 7.72 5.83 23.57; Si38 5.57 5.77 21.98; Si39 9.65 5.77 21.75"}, {"state": "Bi in the third atomic layer (between the dimer rows)", "formula": "BiSi₂₂₃H₃₂", "forms_relaxed_by_dft": 3, "bonded_neighbours_Å": {"Bi38": "Si22 2.66, Si23 2.66, Si58 2.66, Si54 2.66"}, "loewdin_charges_e": {"Bi38": 0.31, "mean of all atoms": 0.04}, "moments_muB": {"cell": 1.0}, "gap_eV": {"r²SCAN+rVV10": 0.13, "HSE06-D3(BJ)": 0.16}, "band_edges_from_the_vacuum_eV": {"r²SCAN+rVV10": {"highest_filled": -4.88, "lowest_empty": -4.75}, "HSE06-D3(BJ)": {"highest_filled": -4.76, "lowest_empty": -4.6}}, "dipole_e_Å": -0.41, "positions_Å": "Si22 3.46 5.91 23.52; Si23 8.08 5.62 23.52; Bi38 5.77 5.77 22.21; Si54 5.74 3.67 20.57; Si58 5.79 7.86 20.57"}, {"state": "Bi in the third atomic layer (under a dimer row)", "formula": "BiSi₂₂₃H₃₂", "forms_relaxed_by_dft": 2, "bonded_neighbours_Å": {"Bi39": "Si59 2.62, Si55 2.62, Si23 2.69, Si24 2.69, Si8 3.21, Si11 3.21"}, "loewdin_charges_e": {"Bi39": 0.38, "mean of all atoms": 0.04}, "moments_muB": {"cell": 1.0, "Si8": 0.16, "Si11": 0.16}, "gap_eV": {"r²SCAN+rVV10": 0.17, "HSE06-D3(BJ)": 0.27}, "band_edges_from_the_vacuum_eV": {"r²SCAN+rVV10": {"highest_filled": -4.89, "lowest_empty": -4.73}, "HSE06-D3(BJ)": {"highest_filled": -4.82, "lowest_empty": -4.55}}, "dipole_e_Å": -0.43, "positions_Å": "Si8 10.59 3.84 24.16; Si11 8.62 7.69 24.16; Si23 7.63 5.67 23.59; Si24 11.59 5.86 23.59; Bi39 9.61 5.77 21.78; Si55 9.58 3.61 20.30; Si59 9.64 7.93 20.30"}, {"state": "Bi in the fourth atomic layer (between the dimer rows)", "formula": "BiSi₂₂₃H₃₂", "forms_relaxed_by_dft": 3, "bonded_neighbours_Å": {"Bi58": "Si75 2.65, Si38 2.65, Si42 2.65, Si74 2.66"}, "loewdin_charges_e": {"Bi58": 0.3, "mean of all atoms": 0.04}, "moments_muB": {"cell": 1.0, "Si9": 0.11}, "gap_eV": {"r²SCAN+rVV10": 0.14, "HSE06-D3(BJ)": 0.19}, "band_edges_from_the_vacuum_eV": {"r²SCAN+rVV10": {"highest_filled": -4.9, "lowest_empty": -4.76}, "HSE06-D3(BJ)": {"highest_filled": -4.79, "lowest_empty": -4.6}}, "dipole_e_Å": -0.5, "positions_Å": "Si38 5.75 5.54 22.28; Si42 5.75 9.84 22.28; Bi58 5.80 7.69 20.73; Si74 3.73 7.69 19.06; Si75 7.85 7.69 19.06"}, {"state": "Bi in the fourth atomic layer (under a dimer row)", "formula": "BiSi₂₂₃H₃₂", "forms_relaxed_by_dft": 2, "bonded_neighbours_Å": {"Bi59": "Si76 2.60, Si75 2.63, Si39 2.67, Si43 2.68"}, "loewdin_charges_e": {"Bi59": 0.23, "mean of all atoms": 0.04}, "moments_muB": {"cell": 1.0, "Si11": 0.31}, "gap_eV": {"r²SCAN+rVV10": 0.26, "HSE06-D3(BJ)": 0.42}, "band_edges_from_the_vacuum_eV": {"r²SCAN+rVV10": {"highest_filled": -5.02, "lowest_empty": -4.76}, "HSE06-D3(BJ)": {"highest_filled": -5.0, "lowest_empty": -4.57}}, "dipole_e_Å": -0.44, "positions_Å": "Si39 9.60 5.45 22.07; Si43 9.60 9.93 22.07; Bi59 9.67 7.69 20.61; Si75 7.50 7.69 19.12; Si76 11.79 7.69 19.10"}, {"state": "Bi in the sixth atomic layer", "formula": "BiSi₂₂₃H₃₂", "forms_relaxed_by_dft": 3, "bonded_neighbours_Å": {"Bi87": "Si102 2.61, Si75 2.62, Si71 2.62, Si103 2.63"}, "loewdin_charges_e": {"Bi87": 0.31, "mean of all atoms": 0.04}, "moments_muB": {"cell": 1.0, "Si8": 0.11, "Si11": 0.11}, "gap_eV": {"r²SCAN+rVV10": 0.15, "HSE06-D3(BJ)": 0.2}, "band_edges_from_the_vacuum_eV": {"r²SCAN+rVV10": {"highest_filled": -4.92, "lowest_empty": -4.77}, "HSE06-D3(BJ)": {"highest_filled": -4.82, "lowest_empty": -4.62}}, "dipole_e_Å": -0.7, "positions_Å": "Si71 7.61 3.62 19.39; Si75 7.66 7.91 19.39; Bi87 7.64 5.77 17.88; Si102 5.56 5.77 16.31; Si103 9.81 5.77 16.39"}, {"state": "Bi in the ninth atomic layer", "formula": "BiSi₂₂₃H₃₂", "forms_relaxed_by_dft": 3, "bonded_neighbours_Å": {"Bi139": "Si122 2.62, Si151 2.62, Si155 2.62, Si123 2.62"}, "loewdin_charges_e": {"Bi139": 0.31, "mean of all atoms": 0.04}, "moments_muB": {"cell": 1.0}, "gap_eV": {"r²SCAN+rVV10": 0.15, "HSE06-D3(BJ)": 0.18}, "band_edges_from_the_vacuum_eV": {"r²SCAN+rVV10": {"highest_filled": -4.92, "lowest_empty": -4.77}, "HSE06-D3(BJ)": {"highest_filled": -4.8, "lowest_empty": -4.62}}, "dipole_e_Å": -1.01, "positions_Å": "Si122 5.54 7.69 15.28; Si123 9.83 7.69 15.33; Bi139 7.70 7.69 13.80; Si151 7.69 5.56 12.28; Si155 7.69 9.81 12.28"}]}, "notes_on_the_results": {"doubts": ["In the deep reference the dopant's carrier is spread out, while with the dopant in some shallower sites it's trapped on one other atom. Those values include that trapping, which a hybrid tends to favour.", "In the deep reference the dopant's carrier lies mostly on atoms of the surface. So that is no neutral dopant in the bulk, and each value depends on the reference's depth, through the two charges' attraction."]}, "run_times": ["a run of our DFT code that needed more memory, 22 runs (256 atoms): 382 to 5,848 s each on 16 vCPUs (AMD EPYC, Intel Xeon).", "r²SCAN+rVV10 relaxation in our DFT code, with the learned potential PET-MAD choosing the steps, 22 runs (256 atoms): 428 to 3,439 s each on 32 vCPUs (AMD EPYC, Intel Xeon).", "r²SCAN+rVV10 single point in our DFT code, with a search for lower electronic states, 23 runs (256 atoms): 347 to 2,001 s each on 16 vCPUs (AMD EPYC, Intel Xeon, Intel Xeon 6975P-C, Intel Xeon Platinum 8488C).", "r²SCAN+rVV10 relaxation in our DFT code, with the learned potential PET-MAD choosing the steps (256 atoms): 1,698 s on 16 vCPUs (Intel Xeon).", "rev-vdW-DF2 single point in our DFT code, with a search for lower electronic states, 8 runs (256 atoms): 348 to 1,669 s each on 16 vCPUs (AMD EPYC, Intel Xeon).", "RPBE single point in our DFT code, with a search for lower electronic states, 8 runs (256 atoms): 200 to 976 s each on 16 vCPUs (AMD EPYC, Intel Xeon).", "HSE06-D3(BJ) single point in our DFT code, with a search for lower electronic states, 8 runs (256 atoms): 36 to 61 s each on one H100."]}